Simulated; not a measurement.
{"formula": "RbMnIO6", "space_group": "P312", "property": "effective masses", "method": {"name": "r²SCAN without spin–orbit coupling or phonons, as the bare bands' conductivity masses, averaged over each edge's carriers at 300 K", "program": "The DFT code and BoltzTraP2 26.3.1", "known_error": "We have no test on magnets or on bands as narrow as its holes', whose masses depend strongly on the functional, and whose real carriers often hop as small polarons."}, "notes": ["A carrier's mass is the harmonic mean over directions.", "The distance to the next band is the least at one k-point, among the states within 0.1 eV of the edge.", "The masses are averaged over magnetic domains.", "The moments are held in their order, which a real crystal may have lost at 300 K. Another order, even of nearly the same energy, can halve or double a heavy mass.", "Values are capped at 50 mₑ. A heavier mass is only rough, and the interpolation's noise can make it far too light.", "The remaining notes are on the crystal's structure and ground state.", "r²SCAN can choose the wrong magnetic order, or give one to a crystal that really has none."], "caution": "The crystal's structure or ground state is in some doubt; see the notes after the results.", "values": {"electron_mass_mₑ": 2.6, "electron_masses_by_direction_mₑ": {"in the ab plane": 1.8, "along c": 23}, "electron_density_of_states_mass_mₑ": 3.4, "effective_density_of_conduction_states_at_300_K_per_cm3": 1.6e+20, "distance_to_the_next_conduction_band_of_its_spin_eV": 0.37, "hole_mass_mₑ": "over 50", "hole_masses_by_direction_mₑ": {"in the ab plane": 39, "along c": "over 50"}, "hole_density_of_states_mass_mₑ": 24, "effective_density_of_valence_states_at_300_K_per_cm3": 2.9e+21, "distance_to_the_next_valence_band_of_its_spin_eV": 0.19}, "structure": {"cell": {"a": 5.033, "c": 6.413}, "sites": [["Rb", "1a", 0, 0, 0], ["Mn", "1d", "1/3", "2/3", 0.5], ["I", "1f", "2/3", "1/3", 0.5], ["O", "6l", 0.3813, 0.0019, 0.6654]], "relaxed_in": "r²SCAN", "starting_structure": "a calculated one, made by putting other elements into a structure from the Materials Project or the Crystallography Open Database and relaxing it with the learned potential PET-OMat"}, "ground_state": {"method": "r²SCAN", "program": "dft", "energy_above_hull_meV_per_atom": 0, "magnetic_order": "antiferromagnetic"}, "notes_on_the_results": {"notes": ["Holes: 38.8 mₑ in the ab plane and 590 along c, with a harmonic mean of 56. Their density-of-states mass, with all bands and valleys, is 23.8 mₑ. At the edge's own wavevector, the next band of its spin lies 0.30 eV lower. Among the states within 0.1 eV of the edge, that vertical distance falls to about 0.19 eV.", "The magnetic cell is twice as large as the crystal's primitive cell. That folds the bands, so the next band can be the same one, brought from another wavevector.", "The remaining notes are on the crystal's structure and ground state.", "Without a U, the gap in r²SCAN of a compound with moments on an open d shell can be several times too narrow."]}, "run_times": {"this_property": ["r²SCAN single point with band energies, 6 runs (18 atoms, 192 k-points, spin-polarised): from 22 s (bands at 1 k-point) to 1.7 min (bands at 191 k-points) on 16 vCPUs (Intel Xeon), summing to 6.7 min.", "BoltzTraP2, band interpolation and Boltzmann transport (18 atoms, 10 bands, 474 irreducible k-points): 7 s on 4 vCPUs (AMD EPYC).", "Together these used 1.8 vCPU-hours."]}}